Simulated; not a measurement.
{"formula": "NdMnSi", "space_group": "P4/nmm", "property": "electric field gradients and quadrupole couplings", "method": {"name": "r²SCAN", "program": "our DFT code", "known_error": "In our tests on 74 crystals, none a known magnet or with a U, 83 quadrupole couplings lay typically 10% from the measured ones, but small ones can be far off, and in four salts with nearly degenerate d orbitals Fe's Mössbauer splittings were mostly 1.6 to 3 times too large."}, "notes": ["The gradients are for atoms at rest. Vzz is the tensor's principal value of largest size. A coupling is the size of eQVzz/h, for the isotope's tabulated quadrupole moment Q (Stone, IAEA, INDC(NDS)-0833, 2021).", "The gradients are those of the magnetic state, whose order, uneven filling of the orbitals or slight distortion can give a site a gradient or an asymmetry that the structure's symmetry forbids. Where it makes a site's atoms differ, the largest is given. An NQR line leaves out the hyperfine field of that order, which would split it.", "In our tests on five metals of lanthanides with 4f in the core, each relaxed in both codes, our DFT code's and VASP's gradients at atoms other than the lanthanide and Pt differed by up to a quarter, and small ones and their asymmetries by more.", "Any hyperfine field from the 4f moments of Nd is left out.", "The remaining notes are on the crystal's structure and ground state.", "Nd is calculated as trivalent, with its 4f electrons held in the core, so their moment and levels are left out. Its PAW file is pslibrary's, regenerated with an added f projector that was set by agreement with VASP.", "r²SCAN can give a metal moments that are too large, or that the real one lacks, and can choose the wrong order.", "r²SCAN's large moments on Mn made several metals' volumes over 5% too large in our tests."], "caution": "Some of these results are doubtful; see the notes after them.", "structure": {"origin_choice": 2, "cell": {"a": 4.127, "c": 7.396}, "sites": [["Nd", "2c", 0.25, 0.25, 0.3471], ["Mn", "2a", 0.75, 0.25, 0], ["Si", "2c", 0.25, 0.25, 0.7913]], "relaxed_in": "r²SCAN", "starting_structure": "a calculated one from the Materials Project"}, "values": {"sites": {"Nd": {"Vzz_1e21_V_per_m2": null}, "Mn": {"Vzz_1e21_V_per_m2": -0.01}, "Si": {"Vzz_1e21_V_per_m2": 0.67, "asymmetry": 0.0}}}, "ground_state": {"method": "r²SCAN", "program": "our DFT code", "energy_above_hull_meV_per_atom": 0, "magnetic_order_without_4f_moments": "antiferromagnetic"}, "notes_on_the_results": {"notes": ["In 10²¹ V/m², Vzz comes out as +3.63 (asymmetry 0.00) at Nd. That isn't given as a value, since the 4f electrons are frozen as a round shell, which leaves out their own gradient.", "By Löwdin's projections, Mn's d orbitals hold 5.54 electrons, and dxy + dx²−y² − (dxz + dyz)/2 − dz² is −0.02, with z along the axis of Vzz. These counts move charge from anions to cations, so they compare only between sites with like neighbours, and to about 0.03 electron. A positive imbalance makes Vzz more positive, but uneven p orbitals, which aren't counted, often outweigh it.", "At Si, a coarser mesh of k-points may change the gradient by up to a quarter, or by 0.04 × 10²¹ V/m² where it is small.", "At Mn the asymmetry comes out as 0.00, with Vzz along c, and 55Mn's coupling and highest NQR line as 0.095 and 0.029 MHz. Only Vzz is given as a value, and it shows only that the gradient is near zero, since in a metal so small a one may be mostly the k-mesh's noise.", "The remaining notes are on the crystal's structure and ground state.", "The search for the ground state also went on from the structure and moments of another calculation of this crystal, which had ended lower than its usual starts, and whose times aren't counted here. That calculation began from its own structure, in space group P4/nmm, which may have been a measured one."]}, "run_times": {"this_property": ["Our DFT code, r²SCAN single point with electric field gradients, 2 runs (6 atoms, spin-polarised): 30 s (1,452 k-points) and 65 s (3,150 k-points) on 16 vCPUs (Intel Xeon).", "Our DFT code, r²SCAN single point (6 atoms, 720 k-points, spin-polarised): 21 s on 16 vCPUs (Intel Xeon).", "Together these used 31 vCPU-minutes."]}}